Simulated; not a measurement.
{"formula": "Eu3S4", "space_group": "I-43d", "property": "relaxed structure and ground state", "method": {"name": "optB86b-vdW", "program": "VASP 6.6.1", "in_general": "The crystal is relaxed with density functional theory in VASP, a plane-wave PAW code, using optB86b-vdW, a nonlocal van der Waals functional, with spin. DFT starts from a learned potential's guess (PET-MAD or PET-OMat) where that lies near the starting structure, and from the starting structure too where the guess goes far. A few collinear magnetic orders are tried wherever a moment survives, and the relaxation keeps the starting symmetry unless such an order lowers it. All this is at 0 K, for perfectly ordered crystals, without zero-point energy, spin–orbit coupling or a Hubbard U. VASP gives the energies, forces and stresses, and our own optimiser moves the atoms and the cell, with the stress corrected for the finite cutoff.", "caveats": ["The ground state's runs didn't search the filling of the open d or f shell, so a state of lower energy, perhaps with a gap, may have been missed."]}, "caution": "Some of these results are doubtful; see the notes after them.", "values": {"volume_Å3_per_atom": 21.88, "density_g_per_cm3": 6.33, "formation_energy_eV_per_atom": -2.116, "band_gap_eV": 0.0, "magnetic_order": "ferromagnetic", "net_spin_moment_μB_per_formula_unit": 19.0, "largest_atomic_spin_moment_μB": 6.43}, "structure": {"cell": {"a": 8.493}, "sites": [["Eu", "12a", 0.375, 0, 0.25], ["S", "16c", 0.0736, 0.0736, 0.0736]], "relaxed_in": "optB86b-vdW", "starting_structure": "a measured one from the Crystallography Open Database", "before_relaxation": {"space_group": "I-43d", "cell": {"a": 8.527}, "sites": [["Eu", "12a", 0.375, 0, 0.25], ["S", "16c", 0.0721, 0.0721, 0.0721]]}}, "measured": ["Measured at an unlisted temperature: a = 8.527 Å (Palazzi and Jaulmes, Materials Research Bulletin 13, 1153, 1978; COD 1525042). The relaxed volume is 1.2% smaller. In the measured cell, the relaxed fractional coordinates put every atom within 0.03 Å of its measured place."], "notes_on_the_results": {"notes": ["Relaxed Eu₃S₄: space group I-43d, 14 atoms in the primitive cell, 21.88 Å³ per atom, 6.33 g/cm³", "Neighbours: Eu has 8 S (4 at 2.85 and 4 at 3.03 Å). S has 6 Eu (3 at 2.85 and 3 at 3.03 Å). The shortest Eu–Eu distance is 3.97 Å.", "Formation energy: −2.116 eV per atom, from bcc Eu (space group Im-3m, antiferromagnetic in optB86b-vdW) and orthorhombic S₈ (space group Fddd).", "Magnetism: ferromagnetic, with a net moment of 19.00 μB per formula unit (μ₀M = 1.446 T). The pairs that S bridges at over 140° are Eu–S–Eu at 5.81 Å (162°). The moments within atomic spheres, whose radii are about 0.4 of each atom's shortest bond and so grow with it, are Eu 6.43, S −0.17 μB.", "This is the lowest state found from 13 collinear starts. On the structure relaxed from parallel spins, rougher runs with fewer k-points give the states these energies in meV per Eu, by the share of Eu–Eu pairs that are opposed: parallel, 0; half at 3.97 Å, half at 4.75 Å and half at 5.81 Å, +57; half at 3.97 Å, all at 4.75 Å and half at 5.81 Å, +58; 2/3 at 3.97 Å, none at 4.75 Å and 2/3 at 5.81 Å, +58. With each relaxed and with the full k-points, the best other state lies 56 meV per Eu higher. The list leaves out further states, from +61 up.", "Band gap (optB86b-vdW): none, as the valence and conduction bands overlap, by at least 0.11 eV. The density of states at the Fermi level, averaged over about 0.1 eV, is 1.46 per eV per atom. Its spin polarisation is 100%, in favour of the majority spin. It is a half-metal: the minority spin has a gap of 2.77 eV, with the Fermi level 0.52 eV above the gap's lower edge. But optB86b-vdW puts europium's filled 4f states too high, which often closes a gap, and makes what is said of the two spins unreliable. The electrons here nearly fill whole bands, so the real crystal may well be a semiconductor."], "on_the_method": {"caveats": ["The density of states at the Fermi level, averaged over about 0.1 eV, is 1.46 per eV per atom. Its spin polarisation is 100%, in favour of the majority spin. It is a half-metal: the minority spin has a gap of 2.77 eV, with the Fermi level 0.52 eV above the gap's lower edge. But optB86b-vdW puts europium's filled 4f states too high, which often closes a gap, and makes what is said of the two spins unreliable."]}}, "run_times": {"this_calculation": ["VASP, optB86b-vdW single point, 17 runs (14 atoms, spin-polarised): from 53 s (3×3×3 k-mesh, light settings) to 22 min (5×5×5 k-mesh, light settings) on 16 vCPUs, summing to 76 min.", "VASP, optB86b-vdW single point, 3 runs (28 atoms, spin-polarised): from 37 min (90 k-points) to 3.6 h (64 k-points, light settings) on 32 vCPUs (AMD EPYC), summing to 5.3 h.", "The learned potential PET-OMat, finite-difference Hessian to precondition DFT's relaxation, 3 runs: from 8 s (14 atoms) to 14 s (28 atoms) on 4 vCPUs (AMD EPYC), summing to 32 s.", "VASP, optB86b-vdW relaxation, 2 runs (14 atoms, spin-polarised): 4.1 min (4×4×4 k-mesh, 2 steps) and 23 min (6×6×6 k-mesh, 3 steps) on 16 vCPUs (AMD EPYC).", "VASP, optB86b-vdW relaxation (28 atoms, 32 k-points, spin-polarised, 3 steps): 50 min on 32 vCPUs (AMD EPYC).", "VASP, optB86b-vdW single point with band energies (14 atoms, 6×6×6 k-mesh, bands at 41 k-points, spin-polarised): 11 min on 16 vCPUs (AMD EPYC).", "Together these used 226 vCPU-hours."]}}